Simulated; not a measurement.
{"formula": "PtCu5Zn6", "space_group": "Cmmm", "property": "plasma frequency and Fermi velocity", "method": {"name": "r²SCAN", "program": "The DFT code and BoltzTraP2 26.3.1", "known_error": "In our tests on 28 metals, its plasma frequencies missed the measured ones by 13% in the median and were mostly too high, most of all in the magnets Fe and FeSn, at 1.7 and 2.6 times the measured."}, "notes": ["BoltzTraP2 interpolated the bands from 1530 irreducible k-points. The sums over the Fermi surface are at 300 K, without spin–orbit coupling. The plasma frequency is Drude's, unscreened. All electrons are taken to have one mean free path λ, which isn't calculated. Correlations that make electrons heavier are left out."], "structure": {"cell": {"a": 3.933, "b": 11.829, "c": 6.606}, "sites": [["Pt", "2a", 0, 0, 0], ["Cu", "2d", 0, 0, 0.5], ["Cu", "4i", 0, 0.3307, 0], ["Cu", "4j", 0, 0.3317, 0.5], ["Zn", "4l", 0, 0.5, 0.2587], ["Zn", "8n", 0, 0.1684, 0.2543]], "relaxed_in": "r²SCAN", "starting_structure": "a calculated one from the Alexandria database"}, "values": {"plasma_frequency_eV": 7.59, "rms_fermi_velocity_1e5_m_per_s": 10.6, "resistivity_times_mean_free_path_1e-16_ohm_m2": 9.26, "lowest_plasma_frequency_eV": 7.24, "highest_plasma_frequency_eV": 7.86, "resistivity_times_mean_free_path_along_best_axis_1e-16_ohm_m2": 8.52, "resistivity_times_mean_free_path_along_worst_axis_1e-16_ohm_m2": 9.75}, "ground_state": {"method": "r²SCAN", "program": "dft", "energy_above_hull_meV_per_atom": 17, "magnetic_order": "none"}, "notes_on_the_results": {"notes": ["The plasma frequency is 7.86 eV along a, 7.67 along c and 7.24 along b, with a root mean square of 7.59. On their own k-mesh, these sums have 0.25 states per eV and atom at the Fermi level.", "The resistivity times λ is 8.52 × 10⁻¹⁶ Ω m² along a, 9.59 along c and 9.75 along b, with a harmonic mean of 9.26.", "The remaining notes are on the crystal's structure and ground state.", "The crystal's relaxation began in space group P-1 with 12 atoms in the primitive cell, and ended within 0.03 Å of the higher symmetry of space group Cmmm."]}, "run_times": {"this_property": ["r²SCAN single point with band energies, 8 runs (12 atoms, 300 k-points): from 8 s (bands at 228 k-points) to 39 s (bands at 320 k-points) on 16 vCPUs, summing to 2.6 min.", "BoltzTraP2, band interpolation and Boltzmann transport, 4 runs (12 atoms, 7 bands): from 10 s (228 irreducible k-points) to 20 s (1,530 irreducible k-points) on 4 vCPUs (AMD EPYC), summing to 56 s.", "Together these used 45 vCPU-minutes."]}}